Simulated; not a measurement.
{"formula": "La2SiO4I2", "space_group": "P-1", "property": "relaxed structure and formation energy", "method": {"name": "r²SCAN+rVV10", "program": "dft", "known_error": "On layered crystals in our tests, it missed measured formation enthalpies by 0.08 eV per atom and volumes by 1.9% on average. Its competing phases and elements may have used any of our builds. Put on one zero, their energies agreed within 0.13 meV per atom in nine of ten, but about one magnetic run in fifty ended in another state."}, "notes": ["The values with spin–orbit coupling rest on a further run, with no atom moved. All the others leave it out.", "The hull is built from a list of measured and predicted phases of these elements, in the same method. Most of those were relaxed by a learned potential and then loosely by DFT, which in a few left the potential's cell as it was.", "A label such as La1 counts that element's sites, in the structure's order.", "The gap in r²SCAN+rVV10 is typically 20 to 30% too narrow, by our tests.", "With spin–orbit coupling a gap in r²SCAN+rVV10 is usually too narrow, so it needn't be nearer the real one than the gap without."], "caution": "Some of these results are doubtful; see the notes after them.", "values": {"formation_energy_eV_per_atom": -3.079, "energy_above_hull_meV_per_atom": 7, "cohesive_energy_eV_per_atom": 6.14, "band_gap_eV": 3.66, "gap_is_direct": true, "least_direct_gap_eV": 3.66, "density_g_per_cm3": 5.17, "volume_Å3_per_atom": 22.28, "magnetic_order": "none", "formation_energy_with_spin_orbit_eV_per_atom": -3.075, "band_gap_with_spin_orbit_eV": 3.45, "least_direct_gap_with_spin_orbit_eV": 3.45, "dimensions_of_bonding": 2, "is_polar": false, "nearest_neighbours_Å": {"Si–O": 1.61, "La–O": 2.38, "La–I": 3.29}, "neighbours": {"La1 and La3": "5 O at 2.41 to 2.59 Å, 2 Si at 3.19 to 3.20 Å and 3 I at 3.32 to 3.39 Å [1 more I at 4.26 to 4.29 Å]", "La2 and La4": "6 O at 2.38 to 2.84 Å, 4 Si (3 at 3.23 to 3.41 and 1 at 3.87 Å), 3 I (2 at 3.29 to 3.40 and 1 at 4.08 to 4.11 Å) and 1 La at 3.94 Å [more O from 3.22 Å]", "Si1 and Si2": "4 O at 1.61 to 1.64 Å [SiO₄ tetrahedron, angles 104 to 121°]", "O1, O2, O4, O5, O7 and O8": "1 Si at 1.62 to 1.64 Å and 3 La at 2.41 to 2.84 Å", "O3 and O6": "1 Si at 1.61 Å and 2 La at 2.38 to 2.56 Å", "I1 and I3": "3 La at 3.32 to 3.40 Å", "I2 and I4": "3 La (2 at 3.29 to 3.39 and 1 at 4.08 to 4.11 Å, the nearest two 82° apart)"}, "shortest_distances_of_other_pairs_Å": {"Si–Si": 3.72}, "lowest_mixture_of_other_formulas": [{"formula": "LaOI", "space_group": "P4/nmm", "share_of_atoms": 0.667, "formation_energy_eV_per_atom": -3.103, "structure_is_from": "the Materials Project"}, {"formula": "SiO2", "space_group": "P3_221", "share_of_atoms": 0.333, "formation_energy_eV_per_atom": -3.055, "structure_is_from": "the Materials Project"}], "energy_above_that_mixture_meV_per_atom": 7}, "structure": {"cell": {"a": 8.443, "b": 8.555, "c": 11.933, "alpha": 109.26, "beta": 99.2, "gamma": 90.04}, "sites": [["La", "2i", 0.1378, 0.2824, 0.309], ["La", "2i", 0.2141, 0.0694, 0.6309], ["La", "2i", 0.2765, 0.782, 0.3089], ["La", "2i", 0.3457, 0.5704, 0.6316], ["Si", "2i", 0.0552, 0.6963, 0.4767], ["Si", "2i", 0.4338, 0.1968, 0.477], ["O", "2i", 0.0548, 0.8556, 0.4303], ["O", "2i", 0.1244, 0.7639, 0.6222], ["O", "2i", 0.125, 0.3744, 0.5339], ["O", "2i", 0.183, 0.5776, 0.4064], ["O", "2i", 0.2741, 0.0779, 0.4074], ["O", "2i", 0.3905, 0.8732, 0.5332], ["O", "2i", 0.4132, 0.356, 0.4305], ["O", "2i", 0.4306, 0.2643, 0.6226], ["I", "2i", 0.0155, 0.0949, 0.8622], ["I", "2i", 0.1462, 0.5453, 0.8414], ["I", "2i", 0.3524, 0.4061, 0.1374], ["I", "2i", 0.49, 0.9579, 0.1606]], "relaxed_in": "r²SCAN+rVV10", "before_relaxation": {"source": "a calculated one from the Materials Project", "space_group": "P-1", "cell": {"a": 8.583, "b": 8.597, "c": 12.285, "alpha": 107.62, "beta": 99.34, "gamma": 90.09}, "sites": [["La", "2i", 0.1366, 0.2842, 0.3132], ["La", "2i", 0.2173, 0.0657, 0.6231], ["La", "2i", 0.2773, 0.784, 0.3134], ["La", "2i", 0.3406, 0.5669, 0.6249], ["Si", "2i", 0.0486, 0.6987, 0.4741], ["Si", "2i", 0.4391, 0.1997, 0.4746], ["O", "2i", 0.0568, 0.861, 0.4301], ["O", "2i", 0.1164, 0.754, 0.6156], ["O", "2i", 0.1357, 0.3589, 0.5378], ["O", "2i", 0.1684, 0.5735, 0.4051], ["O", "2i", 0.2867, 0.0739, 0.4064], ["O", "2i", 0.382, 0.8576, 0.5366], ["O", "2i", 0.4108, 0.3611, 0.4296], ["O", "2i", 0.4371, 0.2556, 0.6161], ["I", "2i", 0.0137, 0.0904, 0.85], ["I", "2i", 0.155, 0.5624, 0.838], ["I", "2i", 0.3503, 0.411, 0.1494], ["I", "2i", 0.4977, 0.9438, 0.1651]]}}, "notes_on_the_results": {"notes": ["DFT reaches this structure both by itself and after a learned potential has taken the relaxation's first steps. No distortion of lower symmetry was looked for, except any that an order of spins or orbitals brings, so the crystal may be unstable against one.", "Through their 5 O and 3 I, La1 and La3 each share a face with 1 La, edges with 5 La and 2 Si, and corners with 2 La and 1 Si. Through their 6 O and 3 I, La2 and La4 each share a face with 1 La, edges with 6 La and 2 Si, and corners with 2 La and 2 Si. Through its 4 O, each Si shares edges with 4 La, and corners with 3 La.", "The strongest bonds, judged by their lengths, form layers, and the shortest contact between those is I–I at 4.15 Å.", "The formation energy is relative to double hcp La, diamond Si, O₂ molecules and solid I₂.", "Another structure of this formula, one from the Materials Project in space group P2_1/c, is level with the crystal, and has nearly the same volume.", "The relaxed crystal is itself among the listed phases, one from the Materials Project, and the Materials Project or the COD lists a sample in its space group.", "No moments survive from a start with parallel spins.", "The band gap is direct, at the zone-boundary point k = (0, 0, 0.5). Here k is in the reciprocal axes of the conventional cell.", "Its band edges weren't searched for again with spin–orbit coupling, so its gap with that may be too wide."]}, "run_times": {"relaxation_and_ground_state": ["The learned potential PET-MAD, first guess at the structure, which DFT may not use (36 atoms): 11 s on 4 vCPUs (AMD EPYC).", "r²SCAN+rVV10 single point, 3 runs (36 atoms, 12 k-points): from 14 s to 19 s (spin-polarised) on 16 vCPUs (AMD EPYC), summing to 50 s.", "r²SCAN+rVV10 relaxation, 5 runs (36 atoms): from 17 s (12 k-points, 5 steps) to 37 s (12 k-points, 9 steps) on 16 vCPUs (AMD EPYC), summing to 2.3 min.", "r²SCAN+rVV10 single point with band energies, 3 runs (36 atoms, 12 k-points): from 18 s (bands at 15 k-points) to 63 s (bands at 83 k-points) on 16 vCPUs (AMD EPYC), summing to 1.7 min.", "r²SCAN+rVV10+SOC single point with band energies (36 atoms, 12 k-points, bands at 10 k-points): 48 s on 16 vCPUs (AMD EPYC).", "Together these used 92 vCPU-minutes."]}}